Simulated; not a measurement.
{"formula": "SrCu6Si2", "space_group": "P4/mmm", "property": "electric field gradients and quadrupole couplings", "method": {"name": "r²SCAN", "program": "dft", "known_error": "In our tests on 74 crystals, 83 quadrupole couplings of various elements lay typically 10% from the measured ones, and within 25% four times in five, though small ones can be far off."}, "notes": ["The gradients are for atoms at rest. Vzz is the tensor's principal value of largest size. A coupling is the size of eQVzz/h, for the isotope's tabulated quadrupole moment Q (Stone, IAEA, INDC(NDS)-0833, 2021). A site's number counts its element's sites in the structure's order."], "caution": "Some of these results are doubtful; see the notes after them.", "values": {"sites": {"Sr": {"Vzz_1e21_V_per_m2": -0.22, "asymmetry": 0.0, "isotope": "87Sr", "quadrupole_coupling_size_MHz": 1.62, "highest_NQR_line_MHz": 0.27}, "Cu1": {"Vzz_1e21_V_per_m2": 2.29, "asymmetry": 0.0, "Vzz_axis": "along c", "isotope": "63Cu", "quadrupole_coupling_size_MHz": 12.2, "highest_NQR_line_MHz": 6.1}, "Cu2": {"Vzz_1e21_V_per_m2": 1.64, "asymmetry": 0.0, "Vzz_axis": "along c (towards a neighbouring Si)", "isotope": "63Cu", "quadrupole_coupling_size_MHz": 8.73, "highest_NQR_line_MHz": 4.37}, "Cu3": {"Vzz_1e21_V_per_m2": 1.89, "asymmetry": 0.44, "Vzz_axis": "at right angles to c", "isotope": "63Cu", "quadrupole_coupling_size_MHz": 10.0, "highest_NQR_line_MHz": 5.18}, "Si": {"Vzz_1e21_V_per_m2": 2.57, "asymmetry": 0.0}}}, "structure": {"cell": {"a": 4.158, "c": 7.659}, "sites": [["Sr", "1a", 0, 0, 0], ["Cu", "1b", 0, 0, 0.5], ["Cu", "1d", 0.5, 0.5, 0.5], ["Cu", "4i", 0, 0.5, 0.3203], ["Si", "2h", 0.5, 0.5, 0.1654]], "relaxed_in": "r²SCAN", "starting_structure": "a calculated one from the Alexandria database"}, "ground_state": {"method": "r²SCAN", "program": "dft", "energy_above_hull_meV_per_atom": 42, "magnetic_order": "none"}, "notes_on_the_results": {"notes": ["By Löwdin's projections, Cu1's d orbitals hold 9.83 electrons, and dxy + dx²−y² − (dxz + dyz)/2 − dz² is −0.01, with z along the axis of Vzz; Cu2's d orbitals hold 9.76 electrons, and dxy + dx²−y² − (dxz + dyz)/2 − dz² is +0.04, with z along the axis of Vzz; Cu3's d orbitals hold 9.74 electrons, and dxy + dx²−y² − (dxz + dyz)/2 − dz² is −0.06, with z along the axis of Vzz. These counts move charge from anions to cations, so they compare only between sites with like neighbours, and to about 0.03 electron. A positive imbalance makes Vzz more positive, but uneven p orbitals, which aren't counted, often outweigh it.", "At Sr and Si, a coarser mesh of k-points may change the gradient by up to a quarter, or by 0.04 × 10²¹ V/m² where it is small."]}, "run_times": {"this_property": ["r²SCAN single point with electric field gradients (9 atoms, 3,072 k-points): 21 s on 16 vCPUs (AMD EPYC).", "r²SCAN single point with electric field gradients (9 atoms, 1,440 k-points): 33 s on 4 vCPUs (AMD EPYC).", "r²SCAN single point (9 atoms, 648 k-points): 26 s on 4 vCPUs (AMD EPYC).", "Together these used 9.5 vCPU-minutes."]}}